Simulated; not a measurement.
{"what": "the N 1s and Ga 2p XPS lines at a defect", "defect": "interstitial H", "place": "2.5 Å into the GaN from interface 1, the Ga face, (0001), of GaN under Al₂O₃", "stack": "Al₂O₃ on GaN(0001)", "series": ["XPS lines: interstitial H in a stack of Al₂O₃ on GaN(0001), by its depth at interface 1, the Ga face, (0001), of GaN under Al₂O₃"], "model": "The clean cell has 285 atoms and is 11.5 × 11.5 Å in the plane. It repeats 13 Å of GaN and 11 Å of amorphous Al₂O₃, with no vacuum. The cell is a periodic stack of 13 Å of GaN(0001), at its own r²SCAN lattice in the plane, and 11 Å of amorphous Al₂O₃, of about 3.2 g/cm³. The channel's two faces have 14 Ga–O, 12 N–Al, 3 N–H and 1 Ga–H bonds. The film has just enough oxygen to close every shell. The learned potentials NEP89 and PET-MAD melted the film and cooled it over about 110 ps, with restraints that kept the faces' chosen bonds, the layers and a small dipole, and hindered its crystallising. It was chosen from several such quenches for a clean gap and a weak field in the channel, in r²SCAN. r²SCAN made and undid 24 defects in it, to let it settle, and relaxed its atoms and its period. A real interface has many local structures, and this is only one model. The disorder of so small a cell leaves a built-in field of about 0.9 V/nm in the film, in HSE06, which shifts its levels with depth. The Al₂O₃ has partly ordered, following the crystal, with its O in five planes, so it is no true glass, though its band edges are taken as the glass's.", "method": "XPS binding energies by ΔSCF in VASP 6.6.1, with plane waves to 420 eV and PAW potentials, in the screened hybrid HSE06, the meta-GGA r²SCAN and the GGA PBEsol, each self-consistent. A binding energy is the total energy with one core electron taken from one atom, less the ground state's, with the atoms held. The valence electrons relax about the hole. The hole is spherical and has no spin, and the other core electrons are frozen, so there are no multiplets, spin–orbit splittings, satellites or widths. The structures were relaxed beforehand in our DFT code's HSE06. The runs have the one k-point (¼, ¼, ¼). The electron leaves the cell, and the hole's periodic images are removed by this study's own solution of Komsa and Pasquarello's model, with the layers' calculated optical permittivities. That leaves a lone hole at its nearest interface, with the thick layer on each side going on for ever, and with any layer of under 8.5 Å between them as it is. No layer has free carriers. The defect has the lowest form that a search found near its site, from starts that were built by rule or proposed by learned potentials. It's named as it was built, and its bonds show what it became. Only a few of the added and near atoms have a hole. Most near ones were picked for a bond to an added atom or for the largest change of their potential in our DFT code, so they aren't typical. Each charge has the spin that a search for lower electronic states found in our DFT code, and keeps it with the hole. Of the charges that stayed at the defect, those given are up to three that HSE06 has lowest as the Fermi level crosses the gap of GaN, with the one at its top, and the neutral one of a bare O vacancy. None under −4 was tried, and those over +4 only for some impurities and added protons. The defect's own images are removed by that model too, with static permittivities, and its cell is lined up with the clean stack at the far atoms. The PAW files are Al_GW, Ga_d, H, N and O. VASP's warning from BRMIX comes once, as a charged cell's run starts from neutral atoms' densities, and is harmless there. Where mixing didn't settle, a run went on by direct minimisation, and any error from FEXCP is that first try's.", "known_errors": "Against measurements, this study's HSE06 values (r²SCAN's at metals) were off on average by 0.32 eV (28.4%) in 55 shifts of atoms at interfaces or defects (with the right sign in 50 of the 51 of 0.3 eV or more), 0.33 eV (12.1%) in 16 shifts between layers (with the right sign in 16 of the 16 of 0.3 eV or more) and 0.42 eV (42% of a typical shift of 1 eV) in 38 lines counted from another element's or from a metal's Fermi level. Our marks are 25% with nine right signs in ten for each of the first two groups, and 0.5 eV for the third. By those, the first misses. Without GeO₂'s values, whose miss led us to change Ge's PAW file, the first group was 0.29 eV (26.6%) off, and the first misses. 49 more measured values have no calculated one. A measured peak's assignment to a bonding is itself often inferred, and some were measured on another shell, as Ga's and Ge's 3d. Of the shifts in the first two groups, Ga's 6 were 0.39 eV (55%) off, too small. As a test of the frozen core, HSE06's shifts between gas molecules were set against all-electron ΔSCF in PySCF: N 1s was, on average over 5 shifts, 0.07 eV (2%) off; Ga 2p was, on average over 2 shifts, 0.08 eV (5%) too large. In r²SCAN, a cell of twice the area moved six shifts in three clean stacks by up to 0.04 eV (4% of a shift of 1 eV), and a 4 × 4 mesh of k-points by up to 0.01. A shift between two layers includes this model's interface dipole. Its error can only be judged from the band offsets, which have the functional's own error too. In our DFT code's HSE06 its barrier for holes from GaN into amorphous Al₂O₃, at its (0001) face, is 0.65 eV (60%) under the median of 5 laboratories' measurements, which span 1.4 eV. In our DFT code's HSE06 its barrier for holes from GaN into amorphous Al₂O₃, at its (000-1) face, is 0.56 eV (28%) under one laboratory's measurement. Over this study's defects the size checks average 0.02, 0.03 and 0.07 eV at charges 0, ±1 and ±2 (about 9, 3 and 6% of the initial-state changes), though far-reaching forms have none. At ±3 and ±4, where few have one, the correction for the defect's images averages 0.4 eV (25%). No higher charge has one, so those are the least sure. ", "conventions": "A shift is positive where the binding energy is higher, and counts from a layer's mean line in the clean stack: N 1s and Ga 2p from that of the GaN. A mean line is that of the layer's regular inner atoms, with their mean initial state and the mean screening of up to three of them. A shift's initial-state part is that of the core's Kohn–Sham level in the ground state, and its final-state part is the rest, which comes from how the hole is screened. Each binding energy is calculated as a difference from the same line in a gas, and put on an absolute scale by the measured N 1s at 405.56 eV in NH₃ (as given in Huang, J. Chem. Theory Comput., 20, 7990, 2024). A shift uses no measured value. The valence edge of GaN is its bulk's, at the layer's middle in the clean stack, in each functional's own bands, and a crystal's includes spin–orbit coupling. Its distance from this cell's last filled level is our DFT code's, with r²SCAN's for PBEsol. A measurement from the Fermi level is higher by that level's height over the edge. An IAO charge is an atom's charge in our DFT code's intrinsic atomic orbitals, in HSE06, without the hole. Atoms keep their numbers in the clean stack. A depth counts from the plane that divides two layers, which an interface's own atoms can lie on either side of. Interface 1 is the Ga face, (0001), of GaN under Al₂O₃. Interface 2 is the N face, (000-1), of GaN under Al₂O₃. Added atoms follow the last. A change is an atom's binding energy with the defect, less its own in the clean stack. Places in Å count from the defect's centre, with z across the layers. A size check is what a cell of twice the area, relaxed again, would add to a line's initial-state part, going by the potential at that atom in our DFT code's HSE06. The values don't include it.", "mean_lines_of_the_clean_stack": [{"line": "Ga 2p", "layer": "GaN", "inner_atoms": 45, "of_which_a_hole_counts_in_the_mean": 1, "shift_eV": "the zero", "Ga 2p binding energy from the valence edge of GaN, less that of gaseous GaCl₃ from the vacuum, eV": {"HSE06": -11.11, "r²SCAN": -10.53, "PBEsol": -10.21}, "standard_deviation_of_their_initial_state_shifts_in_PBEsol_eV": 0.05, "slope_of_the_layer's_initial_state_shifts_along_z_in_PBEsol_eV_per_nm": -0.08, "part of the line that is screening by the other layers, in the continuum model, eV": 0.04}, {"line": "N 1s", "layer": "GaN", "inner_atoms": 45, "of_which_a_hole_counts_in_the_mean": 1, "shift_eV": "the zero", "N 1s binding energy from the valence edge of GaN, eV": {"HSE06": 395.28, "r²SCAN": 395.74, "PBEsol": 396.2}, "standard_deviation_of_their_initial_state_shifts_in_PBEsol_eV": 0.04, "slope_of_the_layer's_initial_state_shifts_along_z_in_PBEsol_eV_per_nm": -0.08, "part of the line that is screening by the other layers, in the continuum model, eV": 0.04}], "the_same_atoms_in_the_clean_stack": [{"atom": "N121", "place": "1.4 Å into the GaN from interface 1", "bonds_angstrom": {"Ga148": 1.939, "Ga137": 1.957, "Ga136": 1.997, "Ga106": 1.998}, "iao_charge": -0.85, "N 1s shift, eV": {"HSE06": 0.2, "r²SCAN": 0.19, "PBEsol": 0.18}, "parts_of_PBEsol's_shift_eV": {"initial_state": 0.18, "final_state": 0.0}}, {"atom": "Ga106", "place": "3.4 Å into the GaN from interface 1", "bonds_angstrom": {"N91": 1.938, "N92": 1.953, "N103": 1.957, "N121": 1.998}, "iao_charge": 0.85, "Ga 2p shift, eV": {"HSE06": 0.14, "r²SCAN": 0.13, "PBEsol": 0.13}, "parts_of_PBEsol's_shift_eV": {"initial_state": 0.1, "final_state": 0.03}}, {"atom": "Ga137", "place": "0.9 Å into the GaN from interface 1", "bonds_angstrom": {"O152": 1.879, "N122": 1.931, "N123": 1.954, "N121": 1.957}, "iao_charge": 0.94, "Ga 2p shift, eV": {"HSE06": 0.26, "r²SCAN": 0.24, "PBEsol": 0.22}, "parts_of_PBEsol's_shift_eV": {"initial_state": -0.03, "final_state": 0.25}}], "with_the_defect": [{"charge": "+1", "net_spin_moment_mu_B": 0, "Fermi levels at which our DFT code's HSE06 has it lowest of the charges that stayed at the defect, in eV over the valence edge of GaN where that layer comes nearest, in a gap of 3.21 eV": [0.0, 3.04], "place": "1.3 Å into the GaN from interface 1", "new_bonds_angstrom": {"N121–H286": 1.01, "Ga137–O155": 1.97}, "broken_bonds_angstrom": {"N121–Ga137": 3.1}, "atoms_with_a_hole": [{"atom": "N121", "which": "bonded to the added H", "place": "1.5 Å into the GaN from interface 1", "bonds_angstrom": {"H286": 1.008, "Ga148": 1.941, "Ga136": 1.989, "Ga106": 2.015}, "iao_charge": -0.79, "N 1s shift, eV": {"HSE06": 1.35, "r²SCAN": 1.35, "PBEsol": 1.18}, "parts_of_PBEsol's_shift_eV": {"initial_state": 0.77, "final_state": 0.41}, "change_eV": {"HSE06": 1.15, "r²SCAN": 1.16, "PBEsol": 1.0}, "parts_of_PBEsol's_change_eV": {"initial_state": 0.6, "final_state": 0.4}, "size_check_eV": -0.01}, {"atom": "Ga106", "which": "2.4 Å from the defect's centre", "place": "3.5 Å into the GaN from interface 1", "bonds_angstrom": {"N91": 1.921, "N103": 1.936, "N92": 1.943, "N121": 2.015}, "iao_charge": 0.87, "Ga 2p shift, eV": {"HSE06": 0.52, "r²SCAN": 0.51, "PBEsol": 0.48}, "parts_of_PBEsol's_shift_eV": {"initial_state": 0.43, "final_state": 0.05}, "change_eV": {"HSE06": 0.38, "r²SCAN": 0.38, "PBEsol": 0.35}, "parts_of_PBEsol's_change_eV": {"initial_state": 0.33, "final_state": 0.02}, "size_check_eV": 0.0}, {"atom": "Ga137", "which": "2.1 Å from the defect's centre", "place": "0.3 Å into the GaN from interface 1", "bonds_angstrom": {"O152": 1.841, "N122": 1.938, "N123": 1.951, "O155": 1.968}, "iao_charge": 0.98, "Ga 2p shift, eV": {"HSE06": 1.26, "r²SCAN": 1.2, "PBEsol": 1.12}, "parts_of_PBEsol's_shift_eV": {"initial_state": 0.84, "final_state": 0.28}, "change_eV": {"HSE06": 1.01, "r²SCAN": 0.97, "PBEsol": 0.91}, "parts_of_PBEsol's_change_eV": {"initial_state": 0.87, "final_state": 0.04}, "size_check_eV": 0.02}], "near_atoms_angstrom": {"H286": [0.0, 0.0, 0.0], "N121": [-0.94, -0.28, -0.24], "Ga137": [1.81, 0.56, 0.93], "Ga106": [-0.8, -0.19, -2.25], "Ga148": [-2.16, 1.11, 0.34], "Ga136": [-1.21, -2.11, 0.49], "N122": [2.33, -0.9, -0.23], "O152": [0.7, 0.64, 2.39], "N123": [1.58, 2.14, -0.2], "N92": [0.97, 0.36, -2.85], "Ga143": [1.87, -2.68, 0.42], "Ga107": [2.29, -0.9, -2.2], "N125": [0.15, -3.3, -0.22], "N133": [-1.69, 2.89, -0.25], "Ga138": [0.14, 3.35, 0.23], "Ga108": [1.47, 2.11, -2.21], "O163": [-2.26, 1.17, 2.27]}, "PBEsol's initial-state changes of the near atoms' lines, with no hole, eV": {"N121 1s": 0.6, "Ga137 2p": 0.87, "Ga106 2p": 0.33, "Ga148 2p": 0.38, "Ga136 2p": 0.32, "N122 1s": 0.45, "O152 1s": 0.74, "N123 1s": 0.49, "N92 1s": 0.35, "Ga143 2p": 0.38, "Ga107 2p": 0.32, "N125 1s": 0.33, "N133 1s": 0.33, "Ga138 2p": 0.34, "Ga108 2p": 0.39, "O163 1s": 0.4}}, {"charge": "−1", "net_spin_moment_mu_B": 0, "Fermi levels at which our DFT code's HSE06 has it lowest of the charges that stayed at the defect, in eV over the valence edge of GaN where that layer comes nearest, in a gap of 3.21 eV": [3.05, 3.21], "place": "2.7 Å into the GaN from interface 1", "new_bonds_angstrom": {"Ga106–H286": 1.82, "Ga118–H286": 1.9}, "atoms_with_a_hole": [{"atom": "N121", "which": "2.3 Å from the defect's centre", "place": "1.4 Å into the GaN from interface 1", "bonds_angstrom": {"Ga148": 1.938, "Ga136": 1.941, "Ga137": 1.953, "Ga106": 2.056}, "iao_charge": -0.84, "N 1s shift, eV": {"HSE06": -0.5, "r²SCAN": -0.48, "PBEsol": -0.46}, "parts_of_PBEsol's_shift_eV": {"initial_state": -0.4, "final_state": -0.06}, "change_eV": {"HSE06": -0.7, "r²SCAN": -0.67, "PBEsol": -0.63}, "parts_of_PBEsol's_change_eV": {"initial_state": -0.58, "final_state": -0.05}, "size_check_eV": 0.01}, {"atom": "Ga106", "which": "bonded to the added H", "place": "3.4 Å into the GaN from interface 1", "bonds_angstrom": {"H286": 1.817, "N92": 1.981, "N103": 1.986, "N91": 2.02, "N121": 2.056}, "iao_charge": 0.81, "Ga 2p shift, eV": {"HSE06": -0.58, "r²SCAN": -0.59, "PBEsol": -0.57}, "parts_of_PBEsol's_shift_eV": {"initial_state": -0.55, "final_state": -0.02}, "change_eV": {"HSE06": -0.72, "r²SCAN": -0.72, "PBEsol": -0.69}, "parts_of_PBEsol's_change_eV": {"initial_state": -0.65, "final_state": -0.04}, "size_check_eV": 0.0}, {"atom": "Ga137", "which": "2.6 Å from the defect's centre", "place": "0.9 Å into the GaN from interface 1", "bonds_angstrom": {"O152": 1.893, "N122": 1.942, "N121": 1.953, "N123": 1.957}, "iao_charge": 0.94, "Ga 2p shift, eV": {"HSE06": -0.15, "r²SCAN": -0.15, "PBEsol": -0.15}, "parts_of_PBEsol's_shift_eV": {"initial_state": -0.38, "final_state": 0.23}, "change_eV": {"HSE06": -0.4, "r²SCAN": -0.38, "PBEsol": -0.36}, "parts_of_PBEsol's_change_eV": {"initial_state": -0.35, "final_state": -0.01}, "size_check_eV": 0.01}], "near_atoms_angstrom": {"H286": [0.0, 0.0, 0.0], "Ga106": [-0.37, -1.64, -0.69], "Ga118": [-1.25, 1.22, -0.74], "Ga108": [1.73, 0.51, -0.78], "N133": [-1.4, 1.34, 1.27], "N123": [1.91, 0.54, 1.2], "N121": [-0.41, -1.86, 1.35], "N103": [-1.79, -0.51, -1.5], "N92": [1.41, -1.28, -1.49], "N93": [0.49, 1.87, -1.46], "Ga138": [0.47, 1.74, 1.64], "Ga148": [-1.73, -0.51, 1.78], "Ga137": [1.36, -1.22, 1.84], "Ga115": [-3.51, -0.99, -0.84], "Ga107": [2.69, -2.52, -0.79], "N130": [-3.47, -0.98, 1.11], "Ga109": [0.93, 3.63, -0.8]}, "PBEsol's initial-state changes of the near atoms' lines, with no hole, eV": {"Ga106 2p": -0.65, "Ga118 2p": -0.6, "Ga108 2p": -0.57, "N133 1s": -0.52, "N123 1s": -0.51, "N121 1s": -0.58, "N103 1s": -0.76, "N92 1s": -0.68, "N93 1s": -0.64, "Ga138 2p": -0.34, "Ga148 2p": -0.35, "Ga137 2p": -0.35, "Ga115 2p": -0.41, "Ga107 2p": -0.39, "N130 1s": -0.3, "Ga109 2p": -0.37}}], "agreement_of_the_functionals_on_the_changes": {"margin": 0.1, "all methods": {"on_each_atom's_sign": {"agree": 6, "disagree": 0}, "on_each_pair's_order": {"agree": 13, "disagree": 0, "too_close_to_tell": 2}}, "r²SCAN against HSE06": {"on_each_atom's_sign": {"agree": 6, "disagree": 0}, "on_each_pair's_order": {"agree": 14, "disagree": 0, "too_close_to_tell": 1}, "mean_difference": 0.00333, "mean_absolute_difference_as_percent_of_the_mean_size": 2.3, "mean_absolute_difference_in_changes_between_atoms_as_percent_of_their_mean_size": 2.8}, "PBEsol against HSE06": {"on_each_atom's_sign": {"agree": 6, "disagree": 0}, "on_each_pair's_order": {"agree": 13, "disagree": 0, "too_close_to_tell": 2}, "mean_difference": -0.0233, "mean_absolute_difference_as_percent_of_the_mean_size": 9.6, "mean_absolute_difference_in_changes_between_atoms_as_percent_of_their_mean_size": 10.4}}, "median minutes for one hole on 32 CPUs, with each functional starting from the last one's orbitals": {"PBEsol": 7.6, "r²SCAN": 7.9, "HSE06": 51.6}, "run_times": ["single points of the ground state in VASP, in PBEsol, then r²SCAN, then HSE06, 3 runs (285 to 286 atoms): 3,334 to 5,985 s each on 32 vCPUs (AMD EPYC).", "single points with a core hole in VASP, in PBEsol, then r²SCAN, then HSE06, 11 runs (285 to 286 atoms): 3,201 to 5,168 s each on 32 vCPUs (AMD EPYC, Intel Xeon)."]}